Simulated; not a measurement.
{"material": "ZrO2 with Ba on 3.12% of the cation sites and compensating vacancies on 1.56% of the O sites, as a (001) film at -3% biaxial strain", "series": ["Fluorite oxides with 1 Ba on cation sites and 1 anion vacancy, in a cell of 32 formula units, as a (001) film at -3% strain: the host changes", "ZrO2 with 1 X on cation sites and 1 anion vacancy, in a cell of 32 formula units, as a (001) film at -3% strain: the element X changes", "ZrO2 with 1 Ba on cation sites and 1 anion vacancy, in a cell of 32 formula units, as a (001) film: the strain changes"], "method": "Plane-wave PAW DFT in our DFT code, with static nuclei, in a neutral periodic cell of 32 formula units, Zr31BaO63. Structures were searched with the learned potential PET-MAD, which also proposed the steps, and relaxed on r²SCAN+rVV10's forces at the k-point (¼, ¼, ¼). Values in r²SCAN, PBEsol and LDA are each relaxed again in that functional, on its own lattice, and HSE06's are single points on the r²SCAN+rVV10 structures. Energies, gaps and charges are taken on four k-points that include Γ, after a search for lower electronic states, which also tries spin in the main method, and in the others if the gap is narrow. A gap is between the last filled and the first empty level there, a defect's included. The smooth cutoff is centred at 570 eV, or 510 eV in HSE06. The film is a bulk cell with no surfaces, whose plane is held at this strain from the same composition's stress-free polar phase (positive is tensile). It can stretch and shear out of that plane. The polar phase's long axis is a, its polar and spacer layers alternate along b, and its polar axis is c. Space groups are those of the pure oxides. The starting state was tested for a plateau by relaxing its atoms further, towards 0.001 eV/Å, and then its cell if they moved, and any fall of over 0.5 meV per formula unit was kept. The reversed states and any minimum on a route weren't tested so. The cations are in one fixed quasi-random arrangement. Coordinations are Hoppe's effective ones, with their weighted bond lengths. The dopants' and vacancies' sites aren't searched again in the reversed state, so it can differ in energy. Uniform reversal is a climbing elastic band on which the rows of anions along c are held in step, as is the ions' net shift along a and b. The atoms are otherwise free. A barrier is its top over the starting state. That top wasn't tested for a second unstable direction, so a lower way may lie beside it. The polarisation is half the charge that a reversal moves along c, by Berry phases. Those phases, and the images' and the reversed state's energies, are at (¼, ¼, ¼). The steepest slope is the field along c at which the band's own path would run downhill throughout. Nothing is relaxed in a field, so it only estimates the intrinsic coercive field. Real films switch by nuclei and moving walls, at lower fields. The free path holds no atoms, and its barrier depends on the cell's size. It was searched with PET-MAD, on which its way between the saddles rests. The other methods have only the saddle that is highest in the main one.", "known_errors": ["The checks against measurements give mean differences, for r²SCAN+rVV10 unless another method is named. Our marks were set beforehand. A value's is in brackets, and changes between compositions or stresses have to be within 50% of their size, with 80% going the right way.", "The polarisation by the tetragonal route, against spontaneous ones inferred from Y-doped HfO2 films: 12% off on 3 values (mark 20%). This met our marks.", "That polarisation, against √3 times the remanent one of (111) HfO2 films with Ce, Y or Zr: 2.1 times as large on 5 values (mark 20%); the changes are 46% off; 2 of 2 go the right way. This missed our marks. A remanent value counts only the part of a film that is polar and switches.", "The steepest slope of a uniform reversal's energy against its polarisation, on the route where it's least, against the coercive fields along c of (111) HfO2 films with Ce, Y or Zr: 7.7 times as large on 5 values (mark 50%). This missed our marks. Films switch by nuclei and moving walls.", "Barriers have no measured values. Other dopants weren't checked, nor the effects of vacancies or strain.", "VASP's r²SCAN+rVV10 differs by 4% on 22 barriers (of 74 meV per formula unit on average).", "In undoped crystals, on 24 barriers (of 106 meV per formula unit on average), the differences from the RPA are 5% for r²SCAN+rVV10, 7% for r²SCAN, 5% for PBEsol, 9% for LDA and 12% for HSE06.", "The free path is searched twice, the second time harder, and the lower sound one is kept. ", "Our DFT code warns that the Berry phases' mesh is coarse, but 2×2×4 k-points changed 15 polarisations by 0.3% at most.", "Another quasi-random arrangement of the dopants changed 48 uniform barriers by 11% on average, and 37 meV per formula unit at most."], "doubts": ["Some of these results are doubtful; see the notes after them."], "starting_state": {"r²SCAN+rVV10": {"a_b_c_A": [5.133, 4.91, 5.216], "angles_deg": [90.1, 90.2, 90.0], "volume_per_cation_site_A3": 32.87, "by_element": {"Ba": {"coordination": 6.9, "bond_A": 2.581, "bader_charge_e": 1.52}, "Zr": {"coordination": 6.6, "bond_A": 2.121, "bader_charge_e": 2.68}, "O": {"coordination": 3.3, "bond_A": 2.119, "bader_charge_e": -1.34}}, "mean_anion_shifts_from_fluorite_A": {"tetragonal_along_a": 0.343, "polar_along_c": 0.322, "antipolar_along_c": 0.324}, "mean_stress_in_the_plane_GPa": -13.9}, "gap_eV": {"r²SCAN+rVV10": 4.2, "HSE06": 5.3}}, "uniform_reversal": {"by the tetragonal structure": {"motion": "The threefold oxygens go back through their fluorite sites, and the same layers end polar.", "no_band_to_a_reversed_state": "In r²SCAN+rVV10 the reversed state distorted past our own limits for counting it as that phase, or changed its variant. It ended 0.33 Å rms from the pure polar phase, with 9 atoms over 0.7 Å from its sites, and 38% of the way to the tetragonal phase.", "barrier_to_the_tetragonal_phase_meV_per_formula_unit": {"r²SCAN+rVV10": 45.5, "HSE06": 39.4}, "r²SCAN+rVV10": {"tetragonal_minimum": "yes", "anions'_mean_travel_against_the_cations_A": 0.298, "effective_charge_of_an_anion_over_that_travel_e": -2.07, "images": {"charge_switched_uC_per_cm2": [0.0, 7.7, 15.5, 23.7, 32.7, 45.6, 59.1], "energy_meV_per_formula_unit": [0.0, 7.9, 25.5, 40.2, 45.4, 36.6, 24.6], "largest_force_left_eV_per_A": 0.07}}, "top": {"r²SCAN+rVV10": {"a_b_c_A": [5.133, 4.91, 5.218], "angles_deg": [90.3, 90.4, 90.0], "volume_per_cation_site_A3": 32.88, "by_element": {"Ba": {"coordination": 7.1, "bond_A": 2.554, "bader_charge_e": 1.52}, "Zr": {"coordination": 6.6, "bond_A": 2.123, "bader_charge_e": 2.69}, "O": {"coordination": 3.3, "bond_A": 2.124, "bader_charge_e": -1.34}}, "mean_anion_shifts_from_fluorite_A": {"tetragonal_along_a": 0.271, "polar_along_c": 0.147, "antipolar_along_c": 0.117}, "mean_stress_in_the_plane_GPa": -14.5}, "gap_eV": {"r²SCAN+rVV10": 4.38, "HSE06": 5.51}}}, "with the layers changing roles": {"motion": "The spacer layers turn polar as the polar ones turn into spacers. Halfway is the Pbcn structure, or the tetragonal one where the antipolar shift vanishes.", "barrier_meV_per_formula_unit": {"r²SCAN+rVV10": 72.9, "r²SCAN": 69.3, "PBEsol": 64.6, "LDA": 61.3, "HSE06": 63.8}, "polarisation_uC_per_cm2": {"r²SCAN+rVV10": 59.0, "r²SCAN": 57.3, "PBEsol": 58.9, "LDA": 59.5}, "steepest_slope_as_a_field_there_and_back_MV_per_cm": {"r²SCAN+rVV10": [12.0, 8.5], "r²SCAN": [11.6, 8.3], "PBEsol": [10.7, 7.7], "LDA": [10.5, 6.8]}, "reversed_state's_energy_meV_per_formula_unit": {"r²SCAN+rVV10": 43.5, "r²SCAN": 40.8, "PBEsol": 39.1, "LDA": 41.0}, "antipolar_shift_near_halfway_A": {"r²SCAN+rVV10": 0.02, "r²SCAN": 0.02, "PBEsol": 0.02, "LDA": 0.02}, "r²SCAN+rVV10": {"anions'_mean_travel_against_the_cations_A": 0.593, "effective_charge_of_an_anion_over_that_travel_e": -2.07, "images": {"charge_switched_uC_per_cm2": [0.0, 10.7, 21.9, 33.1, 43.4, 52.8, 60.9, 70.7, 81.7, 92.7, 100.0, 108.5, 118.0], "energy_meV_per_formula_unit": [0.0, 13.7, 39.8, 52.4, 49.5, 42.2, 39.2, 46.7, 63.8, 72.8, 67.5, 53.2, 43.5], "largest_force_left_eV_per_A": 0.03}}, "top": {"r²SCAN+rVV10": {"a_b_c_A": [5.133, 4.91, 5.228], "angles_deg": [90.5, 89.9, 90.0], "volume_per_cation_site_A3": 32.94, "by_element": {"Ba": {"coordination": 6.8, "bond_A": 2.517, "bader_charge_e": 1.52}, "Zr": {"coordination": 6.5, "bond_A": 2.117, "bader_charge_e": 2.68}, "O": {"coordination": 3.3, "bond_A": 2.119, "bader_charge_e": -1.34}}, "mean_anion_shifts_from_fluorite_A": {"tetragonal_along_a": 0.28, "polar_along_c": -0.134, "antipolar_along_c": 0.14}, "mean_stress_in_the_plane_GPa": -15.5}, "gap_eV": {"r²SCAN+rVV10": 4.16, "HSE06": 5.27}}}, "across the cation planes": {"motion": "The threefold oxygens go on through a plane of cations, by the Pbcm structure. That moves charge the opposite way to the other two routes.", "barrier_meV_per_formula_unit": {"r²SCAN+rVV10": 92.9, "r²SCAN": 100.3, "PBEsol": 94.5, "LDA": 96.7, "HSE06": 113.9}, "polarisation_uC_per_cm2": {"r²SCAN+rVV10": 59.7, "r²SCAN": 60.7, "PBEsol": 60.6, "LDA": 61.9}, "steepest_slope_as_a_field_there_and_back_MV_per_cm": {"r²SCAN+rVV10": [16.8, 15.0], "r²SCAN": [17.1, 15.0], "PBEsol": [17.7, 15.1], "LDA": [19.4, 15.8]}, "reversed_state's_energy_meV_per_formula_unit": {"r²SCAN+rVV10": -0.1, "r²SCAN": -0.1, "PBEsol": -0.1, "LDA": -0.1}, "r²SCAN+rVV10": {"anions'_mean_travel_against_the_cations_A": 0.64, "effective_charge_of_an_anion_over_that_travel_e": -1.94, "images": {"charge_switched_uC_per_cm2": [0.0, 7.6, 15.7, 24.5, 34.3, 44.6, 58.3, 77.8, 94.7, 110.9, 119.3], "energy_meV_per_formula_unit": [0.0, 7.3, 30.8, 60.6, 85.0, 93.2, 76.0, 80.4, 52.9, 7.9, -0.1], "largest_force_left_eV_per_A": 0.07}}, "top": {"r²SCAN+rVV10": {"a_b_c_A": [5.133, 4.91, 5.216], "angles_deg": [90.4, 90.1, 90.0], "volume_per_cation_site_A3": 32.87, "by_element": {"Ba": {"coordination": 7.0, "bond_A": 2.604, "bader_charge_e": 1.51}, "Zr": {"coordination": 6.1, "bond_A": 2.111, "bader_charge_e": 2.66}, "O": {"coordination": 3.1, "bond_A": 2.102, "bader_charge_e": -1.33}}, "mean_anion_shifts_from_fluorite_A": {"tetragonal_along_a": 0.379, "polar_along_c": 0.564, "antipolar_along_c": 0.571}, "mean_stress_in_the_plane_GPa": -9.4}, "gap_eV": {"r²SCAN+rVV10": 3.91, "HSE06": 4.99}}}}, "easiest_uniform_route": {"r²SCAN+rVV10": "with the layers changing roles", "r²SCAN": "with the layers changing roles", "PBEsol": "with the layers changing roles", "LDA": "with the layers changing roles", "HSE06": "with the layers changing roles"}, "lowest_free_path_found": {"search": "PET-MAD relaxed 8 paths, towards 2 reversed states. The one that was kept, by its r²SCAN+rVV10 top, began as the route across the cation planes, taken by single rows of oxygen. It has 4 high summits in PET-MAD, of which r²SCAN+rVV10 refined 1.", "barrier_meV_per_formula_unit": {"r²SCAN+rVV10": 21.2, "r²SCAN": 22.2, "PBEsol": 21.5, "LDA": 23.6, "HSE06": 25.7}, "PET-MAD": {"deepest_well_on_the_way_under_both_polar_states_meV_per_formula_unit": 35}, "r²SCAN+rVV10": {"barrier_eV_per_cell": 0.68, "barrier_over_the_lowest_uniform_one": 0.29, "rows_of_oxygen_at_the_top": {"under a fifth of the way": 7, "on their way": 1, "over four fifths of the way": 0}}, "top": {"r²SCAN+rVV10": {"a_b_c_A": [5.133, 4.91, 5.223], "angles_deg": [91.1, 90.1, 90.0], "volume_per_cation_site_A3": 32.9, "by_element": {"Ba": {"coordination": 6.9, "bond_A": 2.587, "bader_charge_e": 1.52}, "Zr": {"coordination": 6.5, "bond_A": 2.117, "bader_charge_e": 2.67}, "O": {"coordination": 3.2, "bond_A": 2.114, "bader_charge_e": -1.34}}, "mean_anion_shifts_from_fluorite_A": {"tetragonal_along_a": 0.35, "polar_along_c": 0.387, "antipolar_along_c": 0.393}, "mean_stress_in_the_plane_GPa": -12.9}, "gap_eV": {"r²SCAN+rVV10": 4.12, "HSE06": 5.21}}}, "changes": {"from": "ZrO2 with Ba on 3.12% of the cation sites and compensating vacancies on 1.56% of the O sites, as a (001) film at 0% biaxial strain", "the barrier to uniform reversal with the layers changing roles, in meV per formula unit": {"r²SCAN+rVV10": 17.6, "r²SCAN": 18.7, "PBEsol": 12.9, "LDA": 8.1, "HSE06": 14.7, "methods_agree_on_the_sign": "yes"}, "the barrier to uniform reversal across the cation planes, in meV per formula unit": {"r²SCAN+rVV10": -35.1, "r²SCAN": -39.2, "PBEsol": -37.2, "LDA": -32.6, "HSE06": -44.3, "methods_agree_on_the_sign": "yes"}, "the barrier on the lowest free path found, in meV per formula unit": {"r²SCAN+rVV10": -14.3, "r²SCAN": -13.2, "PBEsol": -10.4, "LDA": -11.2, "HSE06": -12.1, "methods_agree_on_the_sign": "yes"}, "the polarisation that reverses across the cation planes, in μC/cm²": {"r²SCAN+rVV10": -3.6, "r²SCAN": -4.1, "PBEsol": -2.8, "LDA": -1.3, "methods_agree_on_the_sign": "yes"}}, "r²SCAN+rVV10_structure_at_the_top_with_the_layers_changing_roles": {"cell_A": [[10.265, 0.0, 0.0], [0.0, 9.821, 0.0], [0.019, -0.091, 10.455]], "fractional_positions": {"Ba": "0.9820 0.9757 0.0005", "Zr": "0.0107 0.9987 0.5345; 0.9865 0.2494 0.2756; 0.9881 0.2661 0.7828; 0.0135 0.4973 0.0383; 0.0136 0.4902 0.5273; 0.9852 0.7620 0.2857; 0.0167 0.7310 0.7577; 0.2304 0.9928 0.2779; 0.2488 0.9995 0.7724; 0.2584 0.2509 0.0368; 0.2608 0.2566 0.5264; 0.2395 0.4974 0.2815; 0.2452 0.4901 0.7897; 0.2644 0.7588 0.0333; 0.2569 0.7569 0.5273; 0.5135 0.0014 0.0255; 0.5046 0.9981 0.5265; 0.4876 0.2547 0.2777; 0.4913 0.2596 0.7796; 0.5047 0.5004 0.0318; 0.5085 0.4952 0.5322; 0.4917 0.7593 0.2819; 0.4971 0.7476 0.7688; 0.7381 0.0037 0.2788; 0.7414 0.0184 0.7621; 0.7553 0.2619 0.0354; 0.7625 0.2664 0.5329; 0.7379 0.4958 0.2874; 0.7460 0.5112 0.7885; 0.7488 0.7448 0.0382; 0.7588 0.7619 0.5320", "O": "0.1593 0.1138 0.1349; 0.0767 0.1069 0.3768; 0.1773 0.0966 0.6045; 0.0914 0.1073 0.8340; 0.1075 0.3653 0.1571; 0.1419 0.3665 0.4035; 0.1133 0.3608 0.6505; 0.1409 0.3565 0.9054; 0.1735 0.6011 0.1227; 0.0875 0.6127 0.3844; 0.1571 0.6144 0.6442; 0.0949 0.6002 0.8824; 0.1191 0.8484 0.1639; 0.1357 0.8663 0.4077; 0.1148 0.8655 0.6468; 0.1623 0.8506 0.8847; 0.4174 0.1512 0.1197; 0.3305 0.1485 0.3685; 0.4132 0.1438 0.6307; 0.3401 0.1393 0.8821; 0.3584 0.3913 0.1539; 0.3923 0.3904 0.4040; 0.3609 0.3878 0.6539; 0.3922 0.3844 0.9051; 0.4153 0.6492 0.1318; 0.3364 0.6454 0.3784; 0.4066 0.6390 0.6299; 0.3519 0.6339 0.8838; 0.3612 0.8979 0.1504; 0.3857 0.8888 0.4032; 0.3653 0.8821 0.6489; 0.4155 0.8807 0.8980; 0.6582 0.1133 0.1296; 0.5764 0.1056 0.3731; 0.6554 0.1221 0.6199; 0.5910 0.1207 0.8759; 0.6068 0.3676 0.1540; 0.6388 0.3648 0.4069; 0.6142 0.3770 0.6593; 0.6418 0.3819 0.9055; 0.6574 0.6078 0.1415; 0.5854 0.6125 0.3877; 0.6561 0.6259 0.6450; 0.6053 0.6352 0.8991; 0.6022 0.8635 0.1449; 0.6401 0.8660 0.3998; 0.6126 0.8770 0.6511; 0.6965 0.8961 0.9112; 0.8946 0.1497 0.1379; 0.8273 0.1505 0.3806; 0.9084 0.1471 0.6290; 0.8382 0.1546 0.8752; 0.8566 0.3968 0.1543; 0.8911 0.3901 0.4045; 0.8624 0.3967 0.6574; 0.8894 0.4039 0.9056; 0.9169 0.6475 0.1265; 0.8324 0.6470 0.3802; 0.9101 0.6416 0.6181; 0.8536 0.6768 0.8737; 0.8435 0.8723 0.1699; 0.8868 0.8936 0.4109; 0.8685 0.8867 0.6674"}}, "notes_on_the_results": {"doubts": ["In PET-MAD the free path passes through a structure 35 meV per formula unit below both polar states. The barrier that is given counts from the start, and the climb out of that structure is larger."]}, "run_times": ["tighter r²SCAN+rVV10 relaxations of the phases in our DFT code, 6 runs (95 atoms): 60 to 187 s each on 8 vCPUs (AMD EPYC, Intel Xeon).", "one route's r²SCAN+rVV10 relaxations and elastic bands in our DFT code, with starts and steps from PET-MAD, 3 runs (95 atoms): 578 to 1,069 s each on 8 vCPUs (AMD EPYC, Intel Xeon).", "a search for paths with PET-MAD, and its r²SCAN+rVV10 saddles in our DFT code, 2 runs (95 atoms): 497 to 1,110 s each on 16 vCPUs (Intel Xeon).", "r²SCAN+rVV10 single points in our DFT code, with a search for lower electronic states and Bader charges (95 atoms): 1,517 s on 8 vCPUs (Intel Xeon).", "the phases, bands and saddle relaxed again in r²SCAN, in our DFT code, with steps from PET-MAD (95 atoms): 3,186 s on 8 vCPUs (Intel Xeon).", "tighter r²SCAN relaxations of the phases in our DFT code (95 atoms): 341 s on 8 vCPUs (Intel Xeon).", "r²SCAN single points in our DFT code, with a search for lower electronic states (95 atoms): 741 s on 8 vCPUs (Intel Xeon).", "the phases, bands and saddle relaxed again in PBEsol, in our DFT code, with steps from PET-MAD (95 atoms): 1,397 s on 8 vCPUs (Intel Xeon).", "tighter PBEsol relaxations of the phases in our DFT code (95 atoms): 463 s on 8 vCPUs (Intel Xeon).", "PBEsol single points in our DFT code, with a search for lower electronic states (95 atoms): 273 s on 8 vCPUs (Intel Xeon).", "the phases, bands and saddle relaxed again in LDA, in our DFT code, with steps from PET-MAD (95 atoms): 1,741 s on 8 vCPUs (Intel Xeon).", "tighter LDA relaxations of the phases in our DFT code (95 atoms): 160 s on 8 vCPUs (Intel Xeon).", "LDA single points in our DFT code, with a search for lower electronic states (95 atoms): 199 s on 8 vCPUs (Intel Xeon).", "HSE06 single points in our DFT code, with a search for lower electronic states (95 atoms): 2,295 s on 16 vCPUs (AMD EPYC).", "r²SCAN+rVV10 single points in our DFT code, with a search for lower electronic states and Berry phases (95 atoms): 1,914 s on 8 vCPUs (Intel Xeon).", "r²SCAN single points in our DFT code, with a search for lower electronic states and Berry phases (95 atoms): 2,200 s on 8 vCPUs (Intel Xeon).", "PBEsol single points in our DFT code, with a search for lower electronic states and Berry phases (95 atoms): 670 s on 8 vCPUs (Intel Xeon).", "LDA single points in our DFT code, with a search for lower electronic states and Berry phases (95 atoms): 217 s on 8 vCPUs (AMD EPYC)."]}